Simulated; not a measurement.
{"formula": "Sr6AsN2I3", "space_group": "C2/m", "property": "band gap", "method": {"name": "HSE06, without phonons or spin–orbit coupling, but for the values that name the coupling", "program": "dft", "known_error": "In our tests on 150 semiconductors to which it gave 1 to 4 eV, HSE06 missed the measured gap by 0.3 eV on average, and was up to about 1 eV too narrow in ionic ones."}, "notes": ["The change that spin–orbit coupling makes to the gap is from HSE06 made self-consistent with it.", "Coordinates of k are in the reciprocal axes of the conventional cell."], "values": {"band_gap_eV": 2.56, "gap_type": "direct", "valence_top_at": "zone-boundary point k = (0, 1, 0)", "conduction_bottom_at": "zone-boundary point k = (0, 1, 0)", "least_direct_gap_eV": 2.56, "band_gap_with_spin_orbit_eV": 2.53, "least_direct_gap_with_spin_orbit_eV": 2.53}, "structure": {"cell": {"a": 7.232, "b": 12.523, "c": 8.145, "beta": 107.28}, "sites": [["Sr", "4i", 0.3093, 0, 0.823], ["Sr", "8j", 0.244, 0.1845, 0.179], ["As", "2a", 0, 0, 0], ["N", "4g", 0, 0.3331, 0], ["I", "2d", 0, 0.5, 0.5], ["I", "4h", 0, 0.1604, 0.5]], "relaxed_in": "r²SCAN+rVV10", "starting_structure": "a calculated one from the Alexandria database"}, "ground_state": {"method": "r²SCAN+rVV10", "program": "dft", "energy_above_hull_meV_per_atom": 29, "band_gap_eV": 2.03, "band_gap_with_spin_orbit_eV": 2.02, "magnetic_order": "none"}, "notes_on_the_results": {"notes": ["The conduction bands are as low at the zone-boundary point k = (0.5, 0.5, −0.5), to within 0.01 eV."]}, "run_times": {"this_property": ["HSE06 single point with band energies, 2 runs (12 atoms): 18 s (18 k-points, bands at 2 k-points) and 26 s (30 k-points, bands at 4 k-points) on 16 vCPUs (Intel Xeon).", "HSE06+SOC single point with band energies (12 atoms, 18 k-points, bands at 2 k-points): 89 s on 32 vCPUs (Intel Xeon).", "Together these used 59 vCPU-minutes."]}}